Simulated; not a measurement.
{"formula": "Li2SrCaI6", "space_group": "R3", "property": "relaxed structure and formation energy", "method": {"name": "r²SCAN+rVV10", "program": "our DFT code"}, "notes": ["A learned potential took the relaxation's first steps, and DFT finished it. No distortion of lower symmetry was looked for, except any that an order of spins or orbitals brings, so the crystal may be unstable against one.", "The values with spin–orbit coupling rest on a further run, with no atom moved. All the others leave it out. In our tests on six compounds, our DFT code and VASP differed by 0.01 eV per atom on average in the coupling's effect on the formation energy.", "The hull is built from a list of measured and predicted phases of these elements, in the same method. Most of those were relaxed by a learned potential and then loosely by DFT, which in a few left the potential's cell as it was.", "A label such as Li1 counts that element's sites, in the structure's order.", "The formation energy is relative to bcc Li, fcc Sr (ferromagnetic in r²SCAN+rVV10, unlike the real metal; the moments lower that metal by about 8 meV per Sr atom), fcc Ca and solid I₂.", "Our list of phases has no other structure of this formula, so none was compared.", "The gap of a halide in r²SCAN+rVV10 is typically 25 to 35% too narrow, by our tests.", "With spin–orbit coupling a gap in r²SCAN+rVV10 is usually too narrow, so it needn't be nearer the real one than the gap without."], "values": {"formation_energy_eV_per_atom": -1.656, "energy_above_hull_meV_per_atom": 28, "cohesive_energy_eV_per_atom": 3.27, "band_gap_eV": 4.53, "gap_is_direct": false, "least_direct_gap_eV": 4.71, "density_g_per_cm3": 4.12, "volume_Å3_per_atom": 36.41, "magnetic_order": "none", "formation_energy_with_spin_orbit_eV_per_atom": -1.639, "band_gap_with_spin_orbit_eV": 4.22, "least_direct_gap_with_spin_orbit_eV": 4.5, "dimensions_of_bonding": 3, "is_polar": true, "nearest_neighbours_Å": {"Li–I": 2.93, "Ca–I": 3.11, "Sr–I": 3.23}, "neighbours": {"Li1": "6 I (3 at 2.93 and 3 at 3.12 Å) [LiI₆ octahedron]", "Li2": "6 I (3 at 2.96 and 3 at 3.12 Å) [LiI₆ octahedron, angles 84 to 94°]", "Sr": "6 I (3 at 3.23 and 3 at 3.29 Å) [SrI₆ octahedron, angles 82 to 102°]", "Ca": "6 I (3 at 3.11 and 3 at 3.14 Å) [CaI₆ octahedron, angles 83 to 100°]", "I1": "2 Li at 2.96 and 3.12 Å, 1 Ca at 3.11 Å and 1 Sr at 3.29 Å", "I2": "2 Li at 2.93 and 3.12 Å, 1 Ca at 3.14 Å and 1 Sr at 3.23 Å"}, "lowest_mixture_of_other_formulas": [{"formula": "LiI", "space_group": "Fm-3m", "share_of_atoms": 0.4, "formation_energy_eV_per_atom": -1.365, "structure_is_from": "the Materials Project"}, {"formula": "CaI2", "space_group": "P-3m1", "share_of_atoms": 0.3, "formation_energy_eV_per_atom": -1.849, "structure_is_from": "the Materials Project"}, {"formula": "SrI2", "space_group": "Pnma", "share_of_atoms": 0.3, "formation_energy_eV_per_atom": -1.944, "structure_is_from": "the Materials Project"}], "energy_above_that_mixture_meV_per_atom": 28}, "structure": {"cell": {"a": 7.726, "c": 21.129}, "sites": [["Li", "3a", 0, 0, 0], ["Li", "3a", 0, 0, 0.4973], ["Sr", "3a", 0, 0, 0.1903], ["Ca", "3a", 0, 0, 0.6869], ["I", "9b", 0.0002, 0.3567, 0.7554], ["I", "9b", 0.0047, 0.6274, 0.258]], "relaxed_in": "r²SCAN+rVV10", "before_relaxation": {"source": "a calculated one from the Alexandria database", "space_group": "R3", "cell": {"a": 7.842, "c": 21.357}, "sites": [["Li", "3a", 0, 0, 0], ["Li", "3a", 0, 0, 0.4976], ["Sr", "3a", 0, 0, 0.1915], ["Ca", "3a", 0, 0, 0.6881], ["I", "9b", 0.0033, 0.3579, 0.7565], ["I", "9b", 0.0078, 0.6295, 0.2592]]}}, "notes_on_the_results": {"notes": ["Through its 6 I, Li1 shares a face with 1 Sr, edges with 3 Ca, and corners with 6 Li (Li–I–Li 137 to 142°) and 3 Sr. Through its 6 I, Li2 shares a face with 1 Ca, edges with 3 Sr, and corners with 6 Li (Li–I–Li 137 to 142°) and 3 Ca. Through its 6 I, Sr shares a face with 1 Li, edges with 3 Li, and corners with 3 Li and 6 Ca. Through its 6 I, Ca shares a face with 1 Li, edges with 3 Li, and corners with 3 Li and 6 Sr.", "No moments survive from a start with parallel spins.", "The band gap is indirect, from Γ to the zone-boundary point k = (0, 0.5, 1). The least direct gap lies at a point near k = (0, 0.48, 0.75). Here k is in the reciprocal axes of the conventional cell."], "on_the_method": {"known_error": "On compounds with a large volume per atom in our tests, it missed measured formation enthalpies by 0.06 eV per atom and volumes by 1.7% on average. Its competing phases and elements may have used any of our builds. Put on one zero, their energies agreed within 0.13 meV per atom in nine of ten, but about one magnetic run in fifty ended in another state."}}, "run_times": {"relaxation_and_ground_state": ["The learned potential PET-MAD, first guess at the structure, which DFT may not use (10 atoms): 19 s on 4 vCPUs (Intel Xeon).", "Our DFT code, r²SCAN+rVV10 single point, 2 runs (10 atoms): 12 s (16 k-points) and 21 s (3×3×3 k-mesh, spin-polarised) on 4 vCPUs (Intel Xeon).", "Our DFT code, r²SCAN+rVV10 relaxation (10 atoms, 3×3×3 k-mesh, 6 steps): 29 s on 4 vCPUs (Intel Xeon).", "Our DFT code, r²SCAN+rVV10 relaxation (10 atoms, 5×5×5 k-mesh, 2 steps): 15 s on 16 vCPUs (Intel Xeon).", "Our DFT code, r²SCAN+rVV10 single point with band energies, 3 runs (10 atoms, 3×3×3 k-mesh): from 11 s (bands at 36 k-points) to 16 s (bands at 53 k-points) on 16 vCPUs (Intel Xeon), summing to 42 s.", "Our DFT code, r²SCAN+rVV10+SOC single point with band energies, 2 runs (10 atoms, 16 k-points): 13 s (with a search for the band edges over many further k-points) and 16 s (bands at 10 k-points) on 16 vCPUs (Intel Xeon).", "Together these used 28 vCPU-minutes."]}}